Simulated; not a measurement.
{"property": "hyperfine couplings of a paramagnetic defect, as ESR and ENDOR would see them", "host": "diamond", "formula": "C", "defect": "Au on a site of C", "symbol": "Au_C", "charge": 0, "spin_S": "3/2", "method": "Every coupling is calculated by DFT, and not measured, in the plane-wave PAW program VASP 6.6.1 (a patched build), with the tensors as in Szász, Hornos, Marsman and Gali (Phys. Rev. B 88, 075202). Each is under its method's name: the screened hybrid HSE06; DD-PBE0, an unscreened hybrid with a share of 1/ε∞ = 0.173 of exact exchange (with ε∞ from r²SCAN in our DFT code); the meta-GGA r²SCAN; or the GGA PBEsol. With less exact exchange a trapped carrier tends to spread further. The cell has 216 sites, on r²SCAN's lattice from our DFT code, with the Γ point alone, a cutoff of 400 eV and the PAW files Au and C. The starting structure and the spin came from an earlier search over sites, shapes and spins, in r²SCAN and HSE06 in our DFT code. HSE06 relaxed it at that spin, aiming at forces under 0.05 eV/Å. Each method was then made self-consistent at that one structure and spin, from HSE06's orbitals. The contact term includes VASP's perturbative term for the core's polarisation at Au and C, which VASP finds with a GGA's potential in every method. No quadrupole coupling is given for Au, as the field gradient there depends too much on the PAW file or on spin–orbit coupling. No zero-field splitting is given, since this method can't give one for spins on heavier atoms or on separate anions. The calculation is scalar-relativistic, with no spin–orbit coupling, and so has no g shift and no orbital term. It has no vibrations either. Nuclear spins, moments and abundances are from EasySpin's table, after Stone (IAEA INDC(NDS)-0658 and 0650).", "lab_check": "For transition-metal guests' own nuclei, the method missed its check against 28 measured couplings: HSE06's median error in a coupling's size was 39%, with 8 within 30%. DD-PBE0's was 39%, r²SCAN's 51% and PBEsol's 48%. Even the 16 d³ and d⁵ ions of V to Fe, which have little orbital moment, were all too small in size in HSE06, by 30 to 57%. The 5 d⁷ and d⁸ ions of Co, Ni and Cu, whose orbital term is left out, were all too large, by 15 to 216%. For nuclei other than transition-metal guests' own, the method passed its check against 73 measured couplings of 45 centres: HSE06's median error in a coupling's size was 7%, with 65 within 30%. DD-PBE0's was 7%, r²SCAN's 10% and PBEsol's 19%. HSE06's median error in 16 measured quadrupole couplings' sizes was 8%, and 58 of 71 centres had the point group of their source's model. Signs weren't checked, and many of the measured values were read from abstracts or from others' tables. Another 8 measured centres have no finished calculation.", "known_error": "In tests in HSE06 on a few centres, the largest coupling of the atom with the most spin changed by up to 7% in a cell twice as large (5 centres, in SiC, AlN, Si₃N₄ and HfO₂), by up to 3% with a higher cutoff and finer grids (9 centres), and by under 1% when relaxed further (10). In the first two of those tests, weaker couplings changed by up to 11% and 6%. All of those were at the Γ point. For five more centres in smaller cells of InGaZnO₄, In₂O₃ and ZnO, three of them at a mean-value point, the higher cutoff and finer grids changed none by over 4%. In narrower gaps the spin reaches further, and the errors are larger: for Se⁺ in Si, in PBEsol, 512 sites on a mesh changed the nearest Si's coupling by about 20%, and a weaker one by over a factor of two. Each PAW file was tested on a few small radicals or free ions, against all-electron X2C in PySCF in the same functional, with the coupling's operator by our own code. Each isotope below has VASP's error in a for the worst test with s-like spin, and for the worst with pure p or d spin, whose a comes from polarisation alone, where there was such a test. Those errors are percentages of the all-electron HSE06 value, and a positive one lies on the side away from zero. With p or d spin, much of r²SCAN's and PBEsol's difference from HSE06 in a is this error in the core's treatment, so b and the atoms' spins compare the functionals more fairly. The field gradients weren't tested in that way. Quadrupole couplings of B, Zn, Ga, Ge and In may be somewhat off. Searching 47 defects again, with three times the random moves, found a state that was over 0.1 eV lower at 5 of their 154 stable charges (3%), all in oxides.", "definitions": "Couplings are for H = S·A·I, with the state's whole spin S, and include the sign of the isotope's magnetic moment. The isotropic part a is the contact term. The axial part b is half of the dipolar principal value of largest size, so an axial tensor has a + 2b along its axis and a − b across it. At g = 2, 28.0 MHz splits a line by 1 mT. Vzz is the electric field gradient's principal value of largest size, and η is |Vxx − Vyy|/|Vzz|. In the methods other than HSE06, b and Vzz are from the principal values whose axes lie nearest to HSE06's. An atom's spin is the net spin, in electrons, of all the space that is nearer to it than to any other atom, so a vacancy's is shared among its neighbours. The parts by angular momentum are those within its PAW sphere, which misses much of a diffuse orbital and can take in some of a neighbour's. Places are in Å from the defect's middle. They and the axes are in the Cartesian frame of the primitive cell below. A small v is a vacancy.", "notes": ["Another state, with Sz = 1/2, was relaxed too, and in HSE06 lies 0.22 eV above this one. That one has opposed spins, and so is a mixture of spin states, whose own energies usually lie further apart.", "Spin lies in the d shell of Au. Except in high-spin d⁵ and octahedral d³, the missing orbital term can change its couplings by up to a factor of three, or even their sign."], "structure_in_HSE06": {"in_words": "One Au lies on a 4-fold site of C, with 4 C at 1.91 Å.", "atoms_as_element_x_y_z_spin": ["Au 0.00 0.00 0.00 0.64", "C 1.10 1.10 1.10 0.38", "C -1.10 -1.10 1.10 0.38", "C -1.10 1.10 -1.10 0.38", "C 1.10 -1.10 -1.10 0.38"]}, "spin_on_all_atoms_by_element": {"HSE06": {"Au": 0.64, "C": 2.36}, "DD-PBE0": {"Au": 0.64, "C": 2.36}, "r²SCAN": {"Au": 0.62, "C": 2.38}, "PBEsol": {"Au": 0.62, "C": 2.37}}, "isotopes": {"¹⁹⁷Au": {"I": "3/2", "γ/2π_MHz/T": 0.741, "Q_barn": 0.547, "natural_abundance_percent": 100.0, "tests_on_radicals": {"with pure d spin": {"all_electron_a_in_HSE06_MHz": -179, "VASP's_error_percent": {"HSE06": -9, "PBEsol": 14}}, "with s-like spin": {"all_electron_a_in_HSE06_MHz": 2786, "VASP's_error_percent": {"HSE06": 5, "r²SCAN": 8, "PBEsol": 12}}, "VASP's_error_in_b_in_HSE06_percent": 25}}, "¹³C": {"I": "1/2", "γ/2π_MHz/T": 10.708, "natural_abundance_percent": 1.07, "tests_on_radicals": {"with s-like spin": {"all_electron_a_in_HSE06_MHz": 288, "VASP's_error_percent": {"HSE06": 1, "r²SCAN": 9, "PBEsol": 5}}, "with pure p spin": {"all_electron_a_in_HSE06_MHz": 83.2, "VASP's_error_percent": {"HSE06": 5, "r²SCAN": 40, "PBEsol": 19}}, "VASP's_error_in_b_in_HSE06_percent": 3}}}, "about_the_shells": "No symmetry was imposed on the runs. The approximate point group has those of the crystal's operations that keep the nearby atoms within 0.07 Å (0.2 Å in a flexible network, if its bonds match), and the main spins and their couplings within 15%, in HSE06 or on a mesh if one was run. Spins and tensors are averaged over it, since the supercell and its k-point often have less symmetry than the defect. Where they split like nuclei by more than that, the group found is too low. A shell is the nuclei of one element that lie about as far from the defect's middle and whose principal values match within about 5% of the largest, by symmetry or by chance. Its values are their mean, and its place, neighbours and axis are those of one of them. Only the defect's own atoms, those with the most spin and the most strongly coupled are given, and none that lies nearly as close to the defect's image in the next cell. The values are for one frozen structure, whose spin can be gathered on fewer atoms than ESR finds. A real centre that hops or tunnels between like distortions shows their average, and one on another of the host's sites may differ.", "approximate_point_group": "Td", "shells": [{"nucleus": "¹⁹⁷Au", "count": 1, "role": "the defect's own and the one with the most spin in HSE06", "place_Å": "0.00 0.00 0.00", "neighbours": "4 C at 1.91 Å", "spin_on_each_atom": {"HSE06": 0.638, "DD-PBE0": 0.639, "r²SCAN": 0.616, "PBEsol": 0.625}, "spin_in_its_sphere_in_HSE06": {"s": -0.02, "p": 0.453, "d": 0.355}, "isotropic_a_MHz": {"HSE06": -84.7, "DD-PBE0": -74.2, "r²SCAN": -89.1, "PBEsol": -41.7}, "core's_part_of_a_in_HSE06_MHz": -14.4, "axial_b_MHz": {"HSE06": 0.0, "DD-PBE0": 0.0, "r²SCAN": 0.0, "PBEsol": 0.0}, "principal_values_in_HSE06_MHz": [-84.7, -84.7, -84.7]}, {"nucleus": "¹³C", "count": 4, "place_Å": "-1.10 1.10 -1.10", "from_the_nearest_atom_with_the_most_spin_Å": 1.91, "neighbours": "3 C at 1.49 Å and 1 Au at 1.91 Å", "spin_on_each_atom": {"HSE06": 0.378, "DD-PBE0": 0.37, "r²SCAN": 0.378, "PBEsol": 0.343}, "spin_in_its_sphere_in_HSE06": {"s": 0.015, "p": 0.247}, "isotropic_a_MHz": {"HSE06": 16.3, "DD-PBE0": 13.9, "r²SCAN": 24.1, "PBEsol": 8.28}, "core's_part_of_a_in_HSE06_MHz": -19.0, "axial_b_MHz": {"HSE06": 15.0, "DD-PBE0": 14.7, "r²SCAN": 15.5, "PBEsol": 13.4}, "principal_values_in_HSE06_MHz": [46.2, 1.31, 1.31], "axis_of_b_in_HSE06": "0.58 -0.58 0.58"}, {"nucleus": "¹³C", "count": 12, "place_Å": "-2.71 0.89 -2.71", "from_the_nearest_atom_with_the_most_spin_Å": 3.94, "neighbours": "4 C at 1.52 to 1.55 Å", "spin_on_each_atom": {"HSE06": 0.032, "DD-PBE0": 0.032, "r²SCAN": 0.034, "PBEsol": 0.033}, "spin_in_its_sphere_in_HSE06": {"s": 0.005, "p": 0.019}, "isotropic_a_MHz": {"HSE06": 11.7, "DD-PBE0": 11.6, "r²SCAN": 13.0, "PBEsol": 11.4}, "core's_part_of_a_in_HSE06_MHz": -1.15, "axial_b_MHz": {"HSE06": 1.4, "DD-PBE0": 1.4, "r²SCAN": 1.46, "PBEsol": 1.39}, "principal_values_in_HSE06_MHz": [14.5, 10.3, 10.3], "axis_of_b_in_HSE06": "0.63 -0.46 0.63"}, {"nucleus": "¹³C", "count": 12, "place_Å": "-1.83 0.02 -1.83", "from_the_nearest_atom_with_the_most_spin_Å": 2.59, "neighbours": "4 C at 1.49 to 1.56 Å", "spin_on_each_atom": {"HSE06": 0.009, "DD-PBE0": 0.011, "r²SCAN": 0.007, "PBEsol": 0.017}, "spin_in_its_sphere_in_HSE06": {"s": -0.002, "p": -0.007}, "isotropic_a_MHz": {"HSE06": -4.06, "DD-PBE0": -3.56, "r²SCAN": -3.99, "PBEsol": -2.21}, "core's_part_of_a_in_HSE06_MHz": 0.46, "axial_b_MHz": {"HSE06": 0.53, "DD-PBE0": 0.55, "r²SCAN": 0.53, "PBEsol": 0.62}, "principal_values_in_HSE06_MHz": [-5.06, -4.13, -3.01]}, {"nucleus": "¹³C", "count": 12, "place_Å": "-2.68 0.89 0.89", "from_the_nearest_atom_with_the_most_spin_Å": 2.96, "neighbours": "4 C at 1.54 to 1.56 Å", "spin_on_each_atom": {"HSE06": 0.017, "DD-PBE0": 0.017, "r²SCAN": 0.018, "PBEsol": 0.016}, "spin_in_its_sphere_in_HSE06": {"s": 0.002, "p": 0.01}, "isotropic_a_MHz": {"HSE06": 4.15, "DD-PBE0": 4.01, "r²SCAN": 4.82, "PBEsol": 3.49}, "core's_part_of_a_in_HSE06_MHz": -0.67, "axial_b_MHz": {"HSE06": -0.41, "DD-PBE0": -0.4, "r²SCAN": -0.41, "PBEsol": -0.38}, "principal_values_in_HSE06_MHz": [4.72, 4.38, 3.33], "axis_of_b_in_HSE06": "0.18 0.70 0.70"}, {"nucleus": "¹³C", "count": 12, "place_Å": "3.58 -3.58 0.00", "from_the_nearest_atom_with_the_most_spin_Å": 5.07, "neighbours": "4 C at 1.52 to 1.54 Å", "spin_on_each_atom": {"HSE06": 0.007, "DD-PBE0": 0.008, "r²SCAN": 0.008, "PBEsol": 0.008}, "spin_in_its_sphere_in_HSE06": {"s": 0.001, "p": 0.005}, "isotropic_a_MHz": {"HSE06": 2.02, "DD-PBE0": 2.01, "r²SCAN": 2.35, "PBEsol": 1.97}, "core's_part_of_a_in_HSE06_MHz": -0.31, "axial_b_MHz": {"HSE06": 0.43, "DD-PBE0": 0.44, "r²SCAN": 0.47, "PBEsol": 0.46}, "principal_values_in_HSE06_MHz": [2.89, 1.64, 1.54], "axis_of_b_in_HSE06": "0.67 -0.67 0.33"}], "agreement_between_methods": {"about": "Each is against HSE06. The overlap is 1 − Σ|s − s′|/Σ(|s| + |s′|) over all atoms, and is 1 where their spins are the same. The counts and the mean are over the shells above that have a principal value of 5 MHz or more in HSE06, and the mean is of the changes' sizes, in the principal value whose axis lies nearest to that of HSE06's largest.", "DD-PBE0": {"overlap_of_the_atoms'_spins": 0.99, "shells_with_the_same_sign_of_a": "4 of 4", "same_strongest_shell": true, "mean_change_in_the_largest_principal_value_percent": 7}, "r²SCAN": {"overlap_of_the_atoms'_spins": 0.98, "shells_with_the_same_sign_of_a": "4 of 4", "same_strongest_shell": true, "mean_change_in_the_largest_principal_value_percent": 9}, "PBEsol": {"overlap_of_the_atoms'_spins": 0.95, "shells_with_the_same_sign_of_a": "4 of 4", "same_strongest_shell": true, "mean_change_in_the_largest_principal_value_percent": 28}}, "host_crystal": {"space_group": "Fd-3m", "primitive_cell_Å": ["0.0000 1.7799 -1.7799", "-1.7799 -1.7799 0.0000", "0.0000 1.7799 1.7799"], "supercell_matrix": [[-3, 0, 3], [-3, 0, -3], [-3, -6, -3]], "nearest_image_Å": 10.7}, "run_times": ["a rough start in PBEsol or PBEsol+U, an HSE06 relaxation, and the couplings in HSE06 and then in the three other methods, in VASP (216 atoms): 3,006 s on 16 vCPUs (AMD EPYC).", "a rough start in PBEsol or PBEsol+U and an HSE06 relaxation of the other state, in VASP (216 atoms): 1,318 s on 16 vCPUs (AMD EPYC)."]}